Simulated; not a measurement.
{"formula": "CsLi2LaI6", "space_group": "R-3", "property": "refractive index and optical absorption", "method": {"name": "r²SCAN+rVV10 by independent particles, moved to HSE06's gap, without excitons, local fields, phonons or spin–orbit coupling", "program": "dft", "known_error": "In our tests on 54 crystals with direct gaps over 1.2 eV, it missed the refractive index measured below the gap by 3% on average, while Abbe numbers were about a quarter too high, and absorption near the edge was often only half the measured."}, "notes": ["If p, d or f levels of I form a band edge, spin–orbit coupling mixes them, which can brighten a weak or forbidden transition, though not one that parity forbids. r²SCAN+rVV10 misplaces the f levels of La, so the transitions from or to them are unreliable.", "The onsets rest on HSE06's gap, which is too narrow in such halides, and leave out excitons, which lower a real edge and so take back part of that error. In our tests on five, that gap lay from 1.5 eV under the measured edge of absorption to 0.3 above it.", "The remaining notes are on the crystal's structure and ground state.", "The gap of a halide in r²SCAN+rVV10 is typically 25 to 35% too narrow, by our tests.", "With spin–orbit coupling a gap in r²SCAN+rVV10 is usually too narrow, so it needn't be nearer the real one than the gap without."], "caution": "Some of these results are doubtful; see the notes after them.", "structure": {"cell": {"a": 7.612, "c": 27.587}, "sites": [["Cs", "3a", 0, 0, 0], ["Li", "6c", 0, 0, 0.1673], ["La", "3b", 0, 0, 0.5], ["I", "18f", 0.0052, 0.3492, 0.4369]], "relaxed_in": "r²SCAN+rVV10", "starting_structure": "a calculated one from the Alexandria database"}, "values": {"refractive_index_at_long_wavelengths": 1.81, "electronic_permittivity": 3.28, "refractive_index_at_589_nm": 1.86, "refractive_index_at_589_nm_by_polarisation": {"across c": 1.87, "along c": 1.84}, "birefringence_at_long_wavelengths": 0.022, "birefringence_at_589_nm": 0.028, "abbe_number": 24, "onset_of_direct_absorption_at_1_per_μm_eV": 4.69, "onset_above_band_gap_eV": 0.35, "onset_of_direct_absorption_at_10_per_μm_eV": 4.8, "direct_absorption_at_589_nm_per_μm": 0, "efficiency_of_an_ideal_solar_cell_0.5_μm_thick_by_direct_absorption_percent": 0.0}, "ground_state": {"method": "r²SCAN+rVV10", "program": "dft", "energy_above_hull_meV_per_atom": 50, "magnetic_order": "none"}, "notes_on_the_results": {"notes": ["Every transition is moved up by 0.95 eV, which makes the least direct gap 4.57 eV, as in HSE06. The band gap in HSE06 is 4.34 eV, and without phonons nothing is absorbed between the two.", "The transition across r²SCAN+rVV10's least direct gap, at Γ, is forbidden or nearly so: its Kane energy 2|p|²/m is under 0.01 eV. The first transition at that point whose mean Kane energy is 1 eV or more lies 0.63 eV higher.", "The polarisations' onsets lie close together: their spread, from where one reaches 1 per μm to where all do, is 0.04 eV.", "Up to 12 eV, the mean ε₂, smoothed by 0.1 eV, has peaks of 3.9 at 5.6 eV, 4.3 at 6.9 eV and 5.3 at 8.3 eV.", "Spin–orbit coupling, which is left out, narrows the least direct gap by 0.37 eV, and may move the onsets by as much."]}, "run_times": {"this_property": ["HSE06 single point with band energies (10 atoms, 16 k-points, bands at 2 k-points): 36 s on 16 vCPUs (Intel Xeon).", "r²SCAN+rVV10 single point with independent-particle optics (10 atoms, 49 k-points, 152 bands, k·p interpolation between the k-points): 99 s on 4 vCPUs (Intel Xeon).", "r²SCAN+rVV10 single point with independent-particle optics (10 atoms, 49 k-points, 1 k-point for the optics, 46 empty bands): 72 s on 4 vCPUs (Intel Xeon).", "Together these used 21 vCPU-minutes."]}}